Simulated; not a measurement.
{"formula": "Hf2CuSi", "space_group": "P2_1/m", "property": "relaxed structure and formation energy", "method": {"name": "r²SCAN", "program": "dft", "known_error": "On alloys and other crystals with few anions or none in our tests, it missed measured formation enthalpies by 0.05 eV per atom and volumes by 1.5% on average. Its competing phases and elements may have used any of our builds. Put on one zero, their energies agreed within 0.13 meV per atom in nine of ten, but about one magnetic run in fifty ended in another state."}, "notes": ["A learned potential took the relaxation's first steps, and DFT finished it. No distortion of lower symmetry was looked for, except any that an order of spins or orbitals brings, so the crystal may be unstable against one.", "The values with spin–orbit coupling rest on a further run, with no atom moved. All the others leave it out.", "The hull is built from a list of measured and predicted phases of these elements, in the same method. Most of those were relaxed by a learned potential and then loosely by DFT, which in a few left the potential's cell as it was.", "In our tests the cohesive energies of 22 transition metals missed by 0.4 eV per atom on average, and a compound carries its elements' errors in proportion.", "The states at the Fermi level are averaged over about 0.1 eV.", "A label such as Hf1 counts that element's sites, in the structure's order.", "The formation energy is relative to hcp Hf, fcc Cu and diamond Si.", "Our list of phases has no other structure of this formula, so none was compared."], "values": {"formation_energy_eV_per_atom": -0.562, "energy_above_hull_meV_per_atom": 55, "cohesive_energy_eV_per_atom": 5.88, "band_gap_eV": 0.0, "states_at_fermi_level_per_eV_per_atom": 0.72, "unenhanced_sommerfeld_coefficient_mJ_per_K2_per_mol_of_atoms": 1.69, "density_g_per_cm3": 10.84, "volume_Å3_per_atom": 17.18, "magnetic_order": "none", "formation_energy_with_spin_orbit_eV_per_atom": -0.563, "band_gap_with_spin_orbit_eV": 0.0, "states_at_fermi_level_with_spin_orbit_per_eV_per_atom": 0.72, "dimensions_of_bonding": 3, "is_polar": false, "nearest_neighbours_Å": {"Cu–Si": 2.35, "Hf–Cu": 2.71}, "neighbours": {"Hf1": "3 Cu (2 at 2.72 and 1 at 2.90 Å), 4 Si (2 at 2.74, 1 at 2.76 and 1 at 2.86 Å) and 10 Hf at 3.35 to 3.83 Å", "Hf2": "4 Cu (2 at 2.71, 1 at 2.77 and 1 at 2.88 Å), 3 Si (2 at 2.75 and 1 at 2.88 Å) and 10 Hf at 3.32 to 3.83 Å", "Cu": "2 Si at 2.35 Å (103° apart) and 7 Hf at 2.71 to 2.90 Å", "Si": "2 Cu at 2.35 Å (103° apart) and 7 Hf at 2.74 to 2.88 Å"}, "shortest_distances_of_other_pairs_Å": {"Cu–Cu": 3.68, "Si–Si": 3.68}, "lowest_mixture_of_other_formulas": [{"formula": "Hf2Si", "space_group": "I4/mcm", "share_of_atoms": 0.55, "formation_energy_eV_per_atom": -0.789, "structure_is_from": "the Materials Project"}, {"formula": "Hf3Cu4Si2", "space_group": "P-62m", "share_of_atoms": 0.3, "formation_energy_eV_per_atom": -0.526, "structure_is_from": "the Materials Project"}, {"formula": "Hf2Cu7", "space_group": "C2/m", "share_of_atoms": 0.15, "formation_energy_eV_per_atom": -0.168, "structure_is_by_analogy": true}], "energy_above_that_mixture_meV_per_atom": 55}, "structure": {"cell": {"a": 5.283, "b": 3.677, "c": 7.568, "beta": 110.81}, "sites": [["Hf", "2e", 0.2076, 0.25, 0.4242], ["Hf", "2e", 0.2089, 0.25, 0.93], ["Cu", "2e", 0.6473, 0.25, 0.7878], ["Si", "2e", 0.6494, 0.25, 0.2886]], "relaxed_in": "r²SCAN", "before_relaxation": {"source": "a calculated one from the Alexandria database", "space_group": "P2_1/m", "cell": {"a": 5.312, "b": 3.715, "c": 7.54, "beta": 110.49}, "sites": [["Hf", "2e", 0.2044, 0.25, 0.4227], ["Hf", "2e", 0.2077, 0.25, 0.93], ["Cu", "2e", 0.6471, 0.25, 0.7876], ["Si", "2e", 0.6503, 0.25, 0.2894]]}}, "notes_on_the_results": {"notes": ["No lower state came from starting with parallel or opposed spins."]}, "run_times": {"relaxation_and_ground_state": ["The learned potential PET-MAD, first guess at the structure, which DFT may not use (8 atoms): 11 s on 4 vCPUs (AMD EPYC).", "r²SCAN single point, 10 runs (8 atoms): from 9 s (240 k-points, light settings) to 46 s (240 k-points, spin-polarised, light settings) on 4 vCPUs (AMD EPYC), summing to 3.7 min.", "r²SCAN single point, 5 runs: from 8 s (8 atoms, 630 k-points) to 36 s (16 atoms, 135 k-points, spin-polarised, light settings) on 16 vCPUs (AMD EPYC), summing to 99 s.", "r²SCAN relaxation, 2 runs (8 atoms): 13 s (270 k-points, 6 steps) and 14 s (630 k-points, 3 steps) on 16 vCPUs (AMD EPYC).", "r²SCAN single point with band energies (8 atoms, 324 k-points, bands at 454 k-points): 12 s on 16 vCPUs (AMD EPYC).", "r²SCAN single point with density of states (8 atoms, 150 k-points, 1,200-point k-mesh for the density of states): 29 s on 16 vCPUs (Intel Xeon).", "r²SCAN+SOC single point with density of states (8 atoms, 150 k-points, 1,200-point k-mesh for the density of states): 32 s on 16 vCPUs (AMD EPYC).", "Together these used 69 vCPU-minutes."]}}